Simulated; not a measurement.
{"formula": "Ca2MgPt2Sn3", "space_group": "Cm", "property": "relaxed structure and formation energy", "method": {"name": "r²SCAN", "program": "our DFT code", "known_error": "On alloys and other crystals with few anions or none in our tests, it missed measured formation enthalpies by 0.05 eV per atom and volumes by 1.5% on average. Its competing phases and elements may have used any of our builds. Put on one zero, their energies agreed within 0.13 meV per atom in nine of ten, but about one magnetic run in fifty ended in another state."}, "notes": ["A learned potential took the relaxation's first steps, and DFT finished it. No distortion of lower symmetry was looked for, except any that an order of spins or orbitals brings, so the crystal may be unstable against one.", "The values with spin–orbit coupling rest on a further run, with no atom moved. All the others leave it out. In our tests on six compounds, our DFT code and VASP differed by 0.01 eV per atom on average in the coupling's effect on the formation energy.", "The hull is built from a list of measured and predicted phases of these elements, in the same method. Most of those were relaxed by a learned potential and then loosely by DFT, which in a few left the potential's cell as it was.", "In our tests the cohesive energies of 22 transition metals missed by 0.4 eV per atom on average, and a compound carries its elements' errors in proportion.", "The states at the Fermi level are averaged over about 0.1 eV.", "A label such as Ca1 counts that element's sites, in the structure's order.", "The formation energy is relative to fcc Ca, hcp Mg, fcc Pt and grey Sn.", "Our list of phases has no other structure of this formula, so none was compared.", "r²SCAN puts grey tin, the reference for Sn, about 0.1 eV per atom too far below white tin, the metal (against the real difference in Mehl et al., arXiv:2010.07168). So a metal's formation energy can be about 0.1 eV too high for each Sn atom, as our fit to measured intermetallics also finds, with a wide scatter. That changes its energy above the hull only where elemental Sn is a competing phase."], "structure": {"cell": {"a": 10.783, "b": 4.403, "c": 7.581, "beta": 90.96}, "sites": [["Ca", "2a", 0, 0, 0], ["Ca", "2a", 0.1351, 0, 0.4961], ["Mg", "2a", 0.4111, 0, 0.2998], ["Pt", "2a", 0.2819, 0, 0.9885], ["Pt", "2a", 0.8567, 0, 0.5016], ["Sn", "2a", 0.4291, 0, 0.6949], ["Sn", "2a", 0.7085, 0, 0.794], ["Sn", "2a", 0.7131, 0, 0.2002]], "relaxed_in": "r²SCAN", "before_relaxation": {"source": "a calculated one from the Open Quantum Materials Database", "space_group": "Cm", "cell": {"a": 10.75, "b": 4.424, "c": 7.677, "beta": 90.64}, "sites": [["Ca", "2a", 0, 0, 0], ["Ca", "2a", 0.1351, 0, 0.4958], ["Mg", "2a", 0.4137, 0, 0.2998], ["Pt", "2a", 0.2835, 0, 0.9915], ["Pt", "2a", 0.8564, 0, 0.501], ["Sn", "2a", 0.4291, 0, 0.6949], ["Sn", "2a", 0.7071, 0, 0.7952], ["Sn", "2a", 0.7118, 0, 0.2018]]}}, "values": {"formation_energy_eV_per_atom": -0.824, "energy_above_hull_meV_per_atom": 12, "cohesive_energy_eV_per_atom": 4.2, "band_gap_eV": 0.0, "states_at_fermi_level_per_eV_per_atom": 0.37, "unenhanced_sommerfeld_coefficient_mJ_per_K2_per_mol_of_atoms": 0.86, "density_g_per_cm3": 7.85, "volume_Å3_per_atom": 22.5, "magnetic_order": "none", "formation_energy_with_spin_orbit_eV_per_atom": -0.809, "band_gap_with_spin_orbit_eV": 0.0, "states_at_fermi_level_with_spin_orbit_per_eV_per_atom": 0.37, "dimensions_of_bonding": 3, "is_polar": true, "nearest_neighbours_Å": {"Mg–Pt": 2.72, "Pt–Sn": 2.74, "Ca–Pt": 3.0}, "neighbours": {"Ca1": "3 Pt (1 at 3.04 and 2 at 3.22 Å), 8 Sn at 3.27 to 3.53 Å and 2 Mg at 3.32 Å", "Ca2": "3 Pt (1 at 3.00 and 2 at 3.25 Å), 7 Sn (2 at 3.24, 2 at 3.26 and 3 at 3.49 Å) and 3 Mg (1 at 3.35 and 2 at 3.57 Å)", "Mg": "3 Pt (1 at 2.72 and 2 at 2.75 Å), 4 Sn (1 at 3.00, 2 at 3.15 and 1 at 3.35 Å) and 5 Ca (2 at 3.32, 1 at 3.35 and 2 at 3.57 Å)", "Pt1": "1 Mg at 2.72 Å, 5 Sn (3 at 2.76 and 2 at 2.83 Å) and 3 Ca (1 at 3.04 and 2 at 3.22 Å)", "Pt2": "4 Sn (1 at 2.74 and 3 at 2.75 Å), 2 Mg at 2.75 Å and 3 Ca (1 at 3.00 and 2 at 3.25 Å)", "Sn1": "3 Pt (2 at 2.75 and 1 at 2.76 Å), 1 Mg at 3.00 Å, 3 Sn (1 at 3.09 and 2 at 3.34 Å) and 5 Ca (2 at 3.27 and 3 at 3.49 Å)", "Sn2": "3 Pt (1 at 2.75 and 2 at 2.76 Å), 4 Sn (1 at 3.08, 1 at 3.09 and 2 at 3.34 Å) and 5 Ca (2 at 3.24, 1 at 3.49 and 2 at 3.53 Å)", "Sn3": "3 Pt (1 at 2.74 and 2 at 2.83 Å), 1 Sn at 3.08 Å, 3 Mg (2 at 3.15 and 1 at 3.35 Å) and 5 Ca (2 at 3.26, 1 at 3.47 and 2 at 3.51 Å)"}, "lowest_mixture_of_other_formulas": [{"formula": "CaPtSn", "space_group": "Pnma", "share_of_atoms": 0.375, "formation_energy_eV_per_atom": -1.0, "structure_is_from": "the Materials Project"}, {"formula": "MgPtSn", "space_group": "F-43m", "share_of_atoms": 0.375, "formation_energy_eV_per_atom": -0.731, "structure_is_from": "OQMD"}, {"formula": "CaSn", "space_group": "Cmcm", "share_of_atoms": 0.25, "formation_energy_eV_per_atom": -0.75, "structure_is_from": "the Materials Project"}], "energy_above_that_mixture_meV_per_atom": 12}, "notes_on_the_results": {"notes": ["No moments survive from a start with parallel spins."]}, "run_times": {"relaxation_and_ground_state": ["The learned potential PET-MAD, first guess at the structure, which DFT may not use (8 atoms): 12 s on 4 vCPUs (AMD EPYC).", "Our DFT code, r²SCAN single point, 3 runs (8 atoms): from 15 s (200 k-points, light settings) to 25 s (200 k-points, spin-polarised, light settings) on 4 vCPUs (AMD EPYC), summing to 59 s.", "Our DFT code, r²SCAN single point (8 atoms, 540 k-points): 14 s on 16 vCPUs (AMD EPYC).", "Our DFT code, r²SCAN relaxation, 2 runs (8 atoms, 6 steps): 20 s (240 k-points) and 33 s (540 k-points) on 16 vCPUs (AMD EPYC).", "Our DFT code, r²SCAN single point with band energies (8 atoms, 240 k-points, bands at 353 k-points): 20 s on 16 vCPUs (AMD EPYC).", "Our DFT code, r²SCAN single point with density of states (8 atoms, 108 k-points, 864-point k-mesh for the density of states): 16 s on 16 vCPUs (AMD EPYC).", "Our DFT code, r²SCAN+SOC single point with density of states (8 atoms, 108 k-points, 864-point k-mesh for the density of states): 48 s on 16 vCPUs (AMD EPYC).", "Together these used 45 vCPU-minutes."]}}